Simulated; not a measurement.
{"formula": "RbAg2AsSe4", "space_group": "I222", "property": "refractive index and optical absorption", "method": {"name": "r²SCAN+rVV10 by independent particles, moved to HSE06's gap, without excitons, local fields, phonons or spin–orbit coupling", "program": "dft"}, "notes": ["Coordinates of k are in the reciprocal axes of the conventional cell.", "The remaining notes are on the crystal's structure and ground state.", "r²SCAN+rVV10 puts Cu's and Ag's filled d levels too high, so such a compound's gap is typically 0.6 to 1.1 eV too narrow, and can close."], "caution": "Some of these results are doubtful; see the notes after them.", "values": {"refractive_index_at_589_nm": null, "onset_of_direct_absorption_at_1_per_μm_eV": null}, "structure": {"cell": {"a": 6.932, "b": 7.406, "c": 8.528}, "sites": [["Rb", "2a", 0, 0, 0], ["Ag", "4j", 0, 0.5, 0.1819], ["As", "2c", 0, 0, 0.5], ["Se", "8k", 0.1918, 0.1882, 0.3448]], "relaxed_in": "r²SCAN+rVV10", "starting_structure": "a calculated one from the Alexandria database"}, "ground_state": {"method": "r²SCAN+rVV10", "program": "dft", "energy_above_hull_meV_per_atom": 21, "magnetic_order": "none"}, "notes_on_the_results": {"notes": ["The unshifted direct gap is under 0.15 eV. The dipoles grow as one over that gap, and a shift doesn't shrink them, so the absorption near the edge can be far too high. So none of the figures in these notes is given as a value.", "Optical spectrum by independent particles, in the DFT code with r²SCAN+rVV10, without excitons, local fields, phonons or spin–orbit coupling. Every transition is moved up by 0.60 eV, which makes the least direct gap 0.73 eV, as in HSE06. That is also its band gap.", "The transition across r²SCAN+rVV10's least direct gap, at the zone-boundary point k = (0, 0, 1), is forbidden or nearly so: its Kane energy 2|p|²/m is under 0.01 eV. The first one at that point whose mean Kane energy is 1 eV or more lies 1.97 eV higher.", "Averaged over polarisations, absorption reaches 1 per μm (10⁴ cm⁻¹) at 1.87 eV, which is 1.14 eV above the band gap of 0.73 eV, and 10 per μm at 2.42 eV. At 589 nm (2.10 eV) it is 3.8 per μm. Direct absorption that is under 1 per μm, but can still matter in a thick piece, begins at the least direct gap of 0.73 eV.", "Some polarisation reaches 1 per μm at 1.75 eV, and at 1.89 eV all of them do, a spread of 0.14 eV. By axis, it is first reached at 1.75 eV along a, 1.89 eV along b and 1.88 eV along c.", "Up to 8 eV, the mean ε₂, smoothed by 0.1 eV, has peaks of 6.5 at 3.2 eV and 9.9 at 5.1 eV.", "With the ions held, the mean permittivity is 6.81 in the static limit, for a long-wave index of 2.61 and a birefringence of 0.195. At 589 nm the mean refractive index is 2.96 (3.02 along a, 3.08 along b and 2.79 along c), with a birefringence of 0.284. That photon's energy lies above the direct gap, so the index there is the real part of a complex one, and can change fast with the wavelength. The mean index doesn't rise from 656 nm to 486, where it is 2.94 and 2.89, so it has no Abbe number.", "Sunlight (AM1.5G) offers 58.9 mA/cm² above the band gap of 0.73 eV, of which a film 500 nm thick on a mirror, with no reflection at its front, absorbs 28.0. With only the radiative loss of a perfect absorber with that gap, the film's efficiency would be 11.2%.", "The shift exceeds the gap that it corrects, so the strength of the absorption near the edge is uncertain. Local fields, which are strong in a molecule or a molecular ion, would lower the index most along its bonds, and can halve the birefringence."], "on_the_method": {"known_error": "Our tests don't cover a spectrum that fails its checks."}}, "run_times": {"this_property": ["HSE06 single point, 2 runs (8 atoms, 4×4×4 k-mesh): 20 to 30 s each on 16 vCPUs (Intel Xeon).", "HSE06 single point with band energies (8 atoms, 4×4×4 k-mesh, bands at 4 k-points): 34 s on 16 vCPUs (Intel Xeon).", "r²SCAN+rVV10 single point with independent-particle optics (8 atoms, 144 k-points, 72-point k-mesh for the optics, 103 bands, k·p interpolation between the k-points): 92 s on 4 vCPUs (Intel Xeon).", "r²SCAN+rVV10 single point with independent-particle optics (8 atoms, 144 k-points, 1 k-point for the optics, 11 empty bands): 67 s on 4 vCPUs (Intel Xeon).", "Together these used 33 vCPU-minutes."]}}